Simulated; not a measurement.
{"formula": "TmP5", "space_group": "P2_1/m", "property": "electronic permittivity and Born charges", "method": {"name": "HSE06 perturbation theory, with the ions held, on the structure from r²SCAN", "program": "our DFT code", "known_error": "In our tests of HSE06 on 19 crystals without moments, the electronic permittivity was typically 2% from the measured one, and at worst 35% too low, but no tested crystal had 4f in the core."}, "notes": ["The indices and the reflectance, at normal incidence, hold well below the gap and above the vibrations, and the polarisability is by Clausius and Mossotti's relation. A single permittivity is a mean over directions, and the single index and the reflectance follow from the mean electronic permittivity. The principal indices are listed lowest first, and the birefringence is their spread.", "Tensors have x along a and y in the plane of a and b, and a Born tensor is that of the atom at its site's listed position, with a row for each direction of the field. An element's sites are numbered in the structure's order.", "The structure's stability wasn't tested in HSE06.", "The remaining notes are on the crystal's structure and ground state.", "Tm is calculated as trivalent, with its 4f electrons held in the core, so their moment and levels are left out. Its PAW file is pslibrary's, regenerated with an added f projector that was set by agreement with VASP.", "Tm's empty 4f level may really lie below the conduction band, and narrow the gap."], "caution": "Some of these results are doubtful; see the notes after them.", "values": {"electronic_permittivity": 10.7, "refractive_index": 3.28, "principal_refractive_indices": [3.198, 3.254, 3.373], "birefringence": 0.175, "reflectance_below_the_gap": 0.283, "electronic_polarisability_Å3_per_formula_unit": 21.8, "electronic_permittivity_tensor": [[10.7, 0, -0.6], [0, 10.6, 0], [-0.6, 0, 10.9]], "born_charges_e": [{"site": "Tm", "mean": 2.66, "tensor": [[3.13, 0, 0.13], [0, 2.65, 0], [0.21, 0, 2.2]]}, {"site": "P1", "mean": -1.02, "tensor": [[-1.11, 0, 0.08], [0, -0.97, 0], [0.48, 0, -0.99]]}, {"site": "P2", "mean": -1.07, "tensor": [[-0.88, -0.2, 0.47], [-0.15, -1.38, -0.32], [0.22, -0.07, -0.95]]}, {"site": "P3", "mean": 0.25, "tensor": [[-0.13, 0.47, -0.57], [0.56, 0.54, 0.28], [-0.57, 0.07, 0.35]]}]}, "structure": {"cell": {"a": 4.926, "b": 9.335, "c": 5.314, "beta": 102.45}, "sites": [["Tm", "2e", 0.0014, 0.25, 0.3474], ["P", "2e", 0.275, 0.25, 0.8916], ["P", "4f", 0.285, 0.5286, 0.4041], ["P", "4f", 0.3841, 0.5929, 0.0437]], "relaxed_in": "r²SCAN", "starting_structure": "a calculated one from the Materials Project"}, "ground_state": {"method": "r²SCAN", "program": "our DFT code", "energy_above_hull_meV_per_atom": 0, "magnetic_order_without_4f_moments": "none"}, "notes_on_the_results": {"notes": ["Where the gap without exact exchange is narrow or closed, as it is here, HSE06's electronic permittivity can be far off.", "The remaining notes are on the crystal's structure and ground state.", "In r²SCAN, a gap as narrow as this crystal's is often half the real one, or less."]}, "run_times": {"this_property": ["Our DFT code, HSE06 single point (12 atoms, 40 k-points): 57 s on 16 vCPUs (Intel Xeon).", "Our DFT code, HSE06 DFPT permittivity and Born charges with their ground state (12 atoms, 40 k-points, 256-point k-mesh for the field's response in a reduced basis, 600-point k-mesh for the sum of the electric susceptibility, 3×3×3 k-mesh for the exact exchange in that response): 29 min on 32 vCPUs (Intel Xeon).", "Together these used 16 vCPU-hours."]}}